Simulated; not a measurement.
{"material": "amorphous Si₅₉Mg₂₇B₁₄ oxynitride with 54% N", "nominal_atomic_percent": {"B": 6.07, "Mg": 11.7, "N": 30.59, "O": 26.06, "Si": 25.57}, "how_its_cells_were_made": "The learned potential PET-MAD-S 1.6 cooled 6 melts of about 98 atoms (starting temperature 4000 to 4300 K) at 110 to 120 K/ps, with its pressure corrected to DFT's, to 45% of their starting temperature, and then to 300 K in a few ps. VASP, in r²SCAN+rVV10 without spin, then relaxed each glass's atoms and volume at 0 K. Springs kept the hot anions from pairing. So fast a quench leaves more disorder than a real glass has, and the composition may really crystallise or unmix.", "caution": "Some of these results are doubtful; see the notes after them.", "cell": "Number 2 of 6. One cell's values scatter about the glass's.", "atoms_in_the_cell": {"B": 6, "Mg": 11, "N": 30, "O": 25, "Si": 25}, "structure": {"method": "A learned potential's quench, last relaxed in r²SCAN+rVV10 by our DFT code.", "cubic_cell_side_angstrom": 10.331, "positions_angstrom": {"B": [[3.79, 3.84, 7.39], [4.2, 8.4, 1.87], [4.43, 3.74, 3.23], [8.04, 0.64, 8.17], [8.22, 2.74, 6.77], [7.62, 1.33, 2.75]], "Mg": [[5.6, 7.55, 9.92], [2.46, 6.82, 2.0], [8.85, 8.92, 9.15], [5.35, 5.85, 2.71], [5.63, 2.29, 7.25], [4.81, 7.11, 7.16], [7.05, 5.13, 9.46], [6.41, 2.44, 0.1], [7.05, 9.84, 1.0], [1.51, 7.46, 6.65], [3.79, 10.05, 0.29]], "N": [[7.27, 10.17, 9.07], [0.73, 9.06, 5.87], [7.72, 6.59, 5.48], [0.28, 4.91, 9.25], [5.64, 0.38, 6.86], [6.76, 4.79, 3.76], [3.07, 6.9, 5.59], [7.39, 8.18, 3.12], [8.85, 6.05, 2.64], [3.68, 0.81, 2.21], [3.02, 5.68, 0.22], [9.32, 0.19, 7.57], [9.66, 2.91, 6.71], [4.18, 5.0, 6.88], [2.37, 0.52, 9.41], [0.6, 6.79, 0.92], [3.37, 9.63, 5.28], [5.51, 8.28, 5.43], [3.59, 2.58, 7.65], [9.16, 7.7, 7.54], [4.18, 7.55, 3.05], [6.45, 6.73, 8.26], [0.07, 1.99, 9.35], [1.75, 4.12, 5.32], [5.01, 1.19, 9.45], [5.12, 2.68, 3.89], [8.4, 9.22, 5.14], [6.5, 1.32, 1.85], [3.67, 4.78, 3.88], [8.47, 8.12, 0.66]], "O": [[1.4, 1.15, 6.66], [5.31, 8.85, 1.13], [1.22, 5.41, 2.96], [10.17, 8.72, 2.71], [1.22, 7.0, 8.58], [10.22, 3.99, 1.25], [7.13, 3.18, 5.99], [7.67, 1.98, 7.83], [0.16, 9.51, 10.31], [8.53, 0.29, 2.58], [8.17, 3.57, 10.04], [0.37, 5.68, 6.6], [3.06, 2.99, 10.25], [6.49, 6.34, 1.08], [5.67, 0.19, 4.1], [4.73, 8.84, 8.73], [3.0, 8.53, 1.22], [9.4, 4.51, 4.67], [1.01, 0.99, 1.49], [4.58, 4.03, 1.86], [5.39, 4.14, 9.82], [1.48, 0.73, 4.05], [2.04, 2.89, 2.76], [8.54, 5.32, 7.87], [7.83, 2.18, 3.79]], "Si": [[9.8, 3.55, 10.01], [2.13, 1.25, 2.64], [3.2, 5.22, 5.52], [6.7, 3.24, 4.33], [7.1, 8.06, 4.82], [10.12, 8.33, 1.1], [8.2, 5.51, 4.19], [3.89, 8.04, 4.66], [10.06, 6.06, 8.07], [5.12, 1.2, 2.92], [0.13, 4.22, 5.86], [2.05, 4.17, 3.66], [9.52, 9.13, 6.47], [1.77, 10.32, 5.49], [0.96, 0.72, 10.23], [1.48, 6.01, 9.9], [7.74, 6.64, 7.23], [8.78, 9.25, 3.45], [3.42, 1.8, 9.16], [0.11, 1.56, 7.59], [5.6, 10.22, 8.48], [10.26, 5.47, 1.92], [5.05, 10.0, 5.52], [7.75, 7.1, 1.81], [3.97, 4.27, 0.29]]}}, "density": {"method": "The volume that VASP's r²SCAN+rVV10 gave after the learned potential's quench.", "known_error": "It was 4% from the measured density (root mean square) in 45 oxide glasses and dense films.", "g_per_cm3": 2.79}, "thermal_conductivity": {"method": "Calculated by the harmonic theory of Allen and Feldman, in r²SCAN+rVV10 without spin, by our plane-wave PAW DFT code. That relaxed the cell's atoms again at its volume, to 0.003 eV/Å, and found its force constants by perturbation theory, at 500 eV and Γ. They were interpolated to 4×4×4 wavevectors, with the long-ranged forces of the Born charges. A mode's diffusivity sums its couplings to the others by the heat flux, and we gave that sum's delta function a Gaussian's standard deviation of 1.7 meV, which is four spacings of the lower half of the modes. The modes have Bose–Einstein statistics, and the structure is frozen at every temperature. Anharmonicity, the long free paths of sound waves, any electrons' heat and a film's interfaces are left out.", "known_error": "It usually reads low, and it failed its check on films. For about 55 bulk oxide glasses at room temperature, it gave a median 0.8 of the measured value, and 0.65 to 1.1 for eight in ten. About a quarter of those were measured as diffusivities, which we multiplied by our own heat capacities. For 19 oxide and nitride films the median was 0.8 too, but that range was 0.5 to 1.6, and it predicted the changes between one laboratory's films no better than assuming none. In–Zn and In–Ga–Zn oxides read 0.45 to 0.75, and no oxide of Hf or Zr could be checked. Other temperatures are nearly unchecked, and the cold values can be much lower still, as Si₃N₄'s was at 100 K.", "at_300_k_w_per_m_k": 1.14, "along_x_y_and_z_at_300_k_w_per_m_k": [1.08, 1.15, 1.18], "by_temperature_w_per_m_k": {"100 K": 0.464, "150 K": 0.716, "200 K": 0.902, "250 K": 1.04, "300 K": 1.14, "400 K": 1.27, "500 K": 1.35, "600 K": 1.4}}, "dielectric_response": {"method": "Perturbation theory in r²SCAN+rVV10 by our DFT code, on a shifted 2×2×2 mesh, with the ions' part from the harmonic modes at Γ. One soft mode can dominate that part in a cell.", "known_error": "These weren't themselves checked against measurements. In 356 oxide cells both constants were a median 2% above those of a method in VASP, whose static constant erred by about 25% against measured oxides. That one was 1.6 to 1.8 times too high for five of nine films with much La or Zr, and only 0.4 to 0.6 of the four highest measured constants, those of Nb₂O₅, SrTa₂O₆, LaLuO₃ and a bismuth borate.", "electronic_dielectric_constant": 3.27, "static_dielectric_constant": 7.9, "mean_born_charges_e": {"B": 2.07, "Mg": 2.04, "N": -2.22, "O": -1.9, "Si": 3.17}}, "notes_on_the_results": {"caution": ["In this cell, as last relaxed in r²SCAN+rVV10 by our DFT code, boron has only two neighbours within 2 Å at 1 of 6 sites. The learned potential's fast quench often leaves such atoms, which a real glass needn't have. In r²SCAN+rVV10, cells with them typically have a harmonic mode at 1,800 to 2,100 cm⁻¹, which cells without them lack."]}, "run_times": ["r²SCAN+rVV10 relaxation, perturbation theory with a field and Allen–Feldman sums in our DFT code (97 atoms): 352 s on 16 vCPUs (AMD EPYC)."]}